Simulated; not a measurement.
{"formula": "BaRh5P2", "space_group": "Immm", "property": "relaxed structure and formation energy", "method": {"name": "r²SCAN", "program": "dft", "known_error": "On compounds other than oxides and halides in our tests, it missed measured formation enthalpies by 0.06 eV per atom and volumes by 1.6% on average. Its competing phases and elements may have used any of our builds. Put on one zero, their energies agreed within 0.13 meV per atom in nine of ten, but about one magnetic run in fifty ended in another state."}, "notes": ["A learned potential took the relaxation's first steps, and DFT finished it. No distortion of lower symmetry was looked for, except any that an order of spins or orbitals brings, so the crystal may be unstable against one.", "The hull is built from a list of measured and predicted phases of these elements, in the same method. Most of those were relaxed by a learned potential and then loosely by DFT, which in a few left the potential's cell as it was.", "In our tests the cohesive energies of 22 transition metals missed by 0.4 eV per atom on average, and a compound carries its elements' errors in proportion.", "The states at the Fermi level are averaged over about 0.1 eV.", "A label such as Rh1 counts that element's sites, in the structure's order.", "The formation energy is relative to bcc Ba, fcc Rh and black P (measured enthalpies usually start from red P or else from white P, which lies higher).", "Our list of phases has no other structure of this formula, so none was compared."], "values": {"formation_energy_eV_per_atom": -0.726, "energy_above_hull_meV_per_atom": 15, "cohesive_energy_eV_per_atom": 5.23, "band_gap_eV": 0.0, "states_at_fermi_level_per_eV_per_atom": 0.35, "unenhanced_sommerfeld_coefficient_mJ_per_K2_per_mol_of_atoms": 0.84, "density_g_per_cm3": 9.04, "volume_Å3_per_atom": 16.39, "magnetic_order": "none", "dimensions_of_bonding": 3, "is_polar": false, "nearest_neighbours_Å": {"Rh–P": 2.27, "Ba–Rh": 3.25}, "neighbours": {"Ba": "14 Rh (8 at 3.25, 2 at 3.38 and 4 at 3.63 Å), 4 P at 3.33 Å and 2 Ba at 3.90 Å [4 more P at 4.07 Å]", "Rh1": "2 P at 2.27 Å (180° apart), 8 Rh at 2.84 Å and 2 Ba at 3.38 Å", "Rh2": "3 P (1 at 2.34 and 2 at 2.45 Å), 6 Rh at 2.66 to 3.18 Å and 3 Ba (2 at 3.25 and 1 at 3.63 Å)", "P": "7 Rh (1 at 2.27, 2 at 2.34 and 4 at 2.45 Å) and 2 Ba at 3.33 Å"}, "lowest_mixture_of_other_formulas": [{"formula": "Rh2P", "space_group": "Fm-3m", "share_of_atoms": 0.375, "formation_energy_eV_per_atom": -0.844, "structure_is_from": "the Materials Project"}, {"formula": "BaRhP", "space_group": "P2_13", "share_of_atoms": 0.375, "formation_energy_eV_per_atom": -1.132, "structure_is_by_analogy": true}, {"formula": "Rh", "share_of_atoms": 0.25}], "energy_above_that_mixture_meV_per_atom": 15}, "structure": {"cell": {"a": 3.897, "b": 6.769, "c": 9.943}, "sites": [["Ba", "2a", 0, 0, 0], ["Rh", "2d", 0.5, 0, 0.5], ["Rh", "8l", 0, 0.1961, 0.34], ["P", "4j", 0.5, 0, 0.2721]], "relaxed_in": "r²SCAN", "before_relaxation": {"source": "a calculated one from the Alexandria database", "space_group": "Immm", "cell": {"a": 3.926, "b": 6.842, "c": 10}, "sites": [["Ba", "2a", 0, 0, 0], ["Rh", "2d", 0.5, 0, 0.5], ["Rh", "8l", 0, 0.1962, 0.3404], ["P", "4j", 0.5, 0, 0.2715]]}}, "notes_on_the_results": {"notes": ["Through its 4 P, Ba shares edges with 2 Ba and 4 Rh, and corners with 20 Rh. Through its 2 P, Rh1 shares corners with 4 Ba and 12 Rh (Rh–P–Rh 74 to 118°). Through its 3 P, Rh2 shares edges with 1 Ba and 3 Rh, and corners with 4 Ba and 12 Rh (Rh–P–Rh 74 to 148°).", "The relaxed crystal is itself among the listed phases, one from Alexandria.", "No lower state came from starting with parallel spins."]}, "run_times": {"relaxation_and_ground_state": ["The learned potential PET-MAD, first guess at the structure, which DFT may not use (8 atoms): 11 s on 4 vCPUs (AMD EPYC).", "r²SCAN single point, 5 runs (8 atoms): from 10 s (288 k-points, light settings) to 20 s (675 k-points) on 4 vCPUs (AMD EPYC), summing to 72 s.", "r²SCAN relaxation, 2 runs (8 atoms): 9 s (288 k-points, 5 steps) and 17 s (675 k-points, 6 steps) on 16 vCPUs (AMD EPYC).", "r²SCAN single point with band energies (8 atoms, 320 k-points, bands at 286 k-points): 13 s on 16 vCPUs (AMD EPYC).", "Together these used 16 vCPU-minutes."]}}